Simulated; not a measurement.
{"step": "Mo(CH2CHCH2)Cp(CO)2* + H* → MoCp(CO)2* + CH3CHCH2*", "abbreviations": {"Cp": "cyclopentadienyl, C5H5"}, "face": "Mo(110)", "about": "Part of a network of reactions for the thermal atomic layer deposition of Mo on itself. The slab was cut from the crystal at rev-vdW-DF2's lattice (a = 3.149 Å), and is 6.7 Å thick, with its lowest 50% of atoms held. In rev-vdW-DF2's tests of this slab with Cl, CO and an adatom, a finer k-mesh than the energies' moved an energy of adsorption by up to 0.03 eV (1.5%), a wider cell (where the site was the same) by 0.02 eV (0.8%), and more held layers by 0.02 eV (0.9%), where the percentages are of those energies' mean size. ", "method": "Plane-wave PAW DFT in our DFT code. rev-vdW-DF2 made the structures and vibrations, from starts that learned potentials proposed, and r²SCAN+rVV10, optB88-vdW and RPBE are single points on those structures. optB88-vdW is close kin to rev-vdW-DF2, so their agreement shows little, and RPBE has no dispersion, so it binds large fragments too weakly. A star marks what is adsorbed. Each fragment is alone in its cell on a clean face, where a film that grows is crowded and rough. Energies are electronic, with no zero-point energy unless they say so. The slab is Mo100, with its lowest 50 atoms held, in a cell of 1.75 nm² by 25 Å, with a dipole correction. Its k-mesh is 2×2 shifted for structures and 3×3 for energies, which are extrapolated from a Gaussian smearing of 0.2 eV. Each energy had a search for lower electronic states. rev-vdW-DF2's also tested for a magnet, and the other methods have spin only where it found one. Wavenumbers are with the slab held still, so by the reduced mass the stretch of a bond to one of its atoms is too low, by up to about half where that atom is much the lighter. Reactants and products are each at their lowest found, and apart, from runs that aren't among those timed here. For a metal complex that any cycle doses, a whole silane, H2, O2, O3 and N2O, that is only among the forms in which it lands from the gas. Atoms count as bonded within 1.22 times the sum of their covalent radii plus 0.1 Å, and hollows of different stacking aren't told apart.", "search": "The learned potential PET-MAD began 64 scans, and refined the lowest. Another learned potential climbed from 32 copies of the lowest tops. DFT tried 3 of the lowest paths, and a lower one may exist. Moves between sites and conformers are taken to be faster than the step. One calculator jumped between all these structures, which is the likely cause of any warning on its trajectory's energy.", "known_errors": ["Against 15 barriers of small molecules on Ru, Rh, Ir and NiAl, derived from measurements (three are those of functionals that match molecular beams, one of them RPBE), the mean absolute error was 0.41 eV (46% of the mean size) in rev-vdW-DF2, 0.50 (55%) in r²SCAN+rVV10, 0.35 (39%) in optB88-vdW and 0.16 (18%) in RPBE. On average rev-vdW-DF2 put the 7 from the gas 0.56 eV (77%) too low, the 5 splittings on the surface 0.29 eV (31%) too low and the 3 recombinations 0.28 eV (22%) too high. In rev-vdW-DF2, 29 differences between them of over 0.2 eV (0.87 on average) were 58% off, and 86% had the right sign. So rev-vdW-DF2 missed our pass mark (0.2 eV and 25%, with differences under 50% off and 85% right in sign). RPBE met it. Trends between faces are barely tested. No measured case had a halogen, a precursor or a large ligand, or was on Mo or a silicide.", "In all 26 whole reactions that were checked against tabulated enthalpies (of metal halides, carbonyls and RuO₄), all four methods put the way from the gaseous precursor to the film too far uphill, by a mean 1.6 to 1.9 eV a molecule (47% to 57% of the mean size). Their spread doesn't show this error, and how it's shared among the steps is unknown.", "A random 162 steps were searched again on PET-MAD alone, about three times as hard and from another seed. In rev-vdW-DF2 its top was over 0.1 eV lower (about 14% of a typical barrier) in 24, and that much higher in 11. Only 10 of the lower ones were converged saddles that lead to the products, and those were at most 0.5 eV lower.", "As a test of the program alone, VASP made r²SCAN+rVV10 single points on the same structures for 1099 steps of smaller fragments without spin. Its barriers differed from our DFT code's by a mean 0.004 eV (0.6% of their mean size), and by at most 0.03."], "outcome": "On the lowest proposed path DFT couldn't converge this step's saddle, so the barrier is only an estimate, which may be too high or too low. The top is no stationary point: DFT relaxed it with its reacting coordinates held where PET-MAD's path was highest, and with springs on any other bond within the adsorbate that was about to part. Its distances from the slab were held too, as a first relaxation slid away from that point or was otherwise unsound. ", "reaction_energy_eV": {"rev-vdW-DF2": -0.64, "r²SCAN+rVV10": -0.67, "optB88-vdW": -0.72, "RPBE": -1.01, "range": "0.37 eV, 49% of their mean size (0.08 eV without RPBE)", "signs": "agree"}, "in_rev-vdW-DF2": {"apart": {"Mo(CH2CHCH2)Cp(CO)2*": "Mo to 4 Mo; C to 3 Mo (×3); H to 1 Mo; C to 1 Mo; C to 2 Mo; O to 1 Mo; O to 2 Mo", "H*": "H to 3 Mo", "MoCp(CO)2*": "Mo to 4 Mo; C to 3 Mo (×2); O to 2 Mo (×2)", "CH3CHCH2*": "C to 3 Mo; H to 1 Mo (×2); C to 2 Mo"}, "at_the_top": {"bonds_to_the_slab_Å": {"Mo1–Mo(s)": [2.58, 3.15, 3.17, 3.27], "C2–Mo(s)": [2.25, 2.36], "H3–Mo(s)": [2.05], "C5–Mo(s)": [2.49], "C7–Mo(s)": [2.3, 2.56], "C20–Mo(s)": [2.17, 2.22, 2.36], "O21–Mo(s)": [2.18, 2.28], "C22–Mo(s)": [2.12, 2.29, 2.3], "O23–Mo(s)": [2.12, 2.28], "H24–Mo(s)": [1.81, 1.85]}, "own_bonds_Å": {"C2–H3": 1.16, "C2–C5": 1.44, "C5–C7": 1.45, "Mo1–C10": 2.43, "Mo1–C12": 2.38, "C10–C12": 1.42, "Mo1–C14": 2.35, "C12–C14": 1.43, "Mo1–C16": 2.35, "C14–C16": 1.43, "Mo1–C18": 2.41, "C10–C18": 1.42, "C16–C18": 1.43, "Mo1–C20": 2.03, "C20–O21": 1.37, "Mo1–C22": 2.04, "C22–O23": 1.38}, "bader_charge_e": -3.04, "bader_charges_e": {"Mo1": 1.08, "C2": -0.4, "C5": -0.14, "C7": -0.32, "C10": -0.13, "C12": -0.11, "C14": -0.12, "C16": -0.12, "C18": -0.13, "C20": -0.31, "O21": -1.07, "C22": -0.32, "O23": -1.06}, "work_function_eV": {"clean": 4.84, "with_it": 4.18}, "d_band_centre_of_the_bonded_atoms_when_clean_eV": -0.2, "largest_move_of_a_slab_atom_Å": 0.29, "structure_Å": "Mo1 0.00 0.00 2.34; C2 -1.99 -4.28 1.84; H3 -2.91 -4.99 1.94; H4 -1.15 -4.87 2.27; C5 -2.11 -2.96 2.41; H6 -1.40 -2.69 3.18; C7 -3.21 -2.06 2.13; H8 -4.25 -2.35 2.44; H9 -3.04 -1.09 2.63; C10 0.14 -1.23 4.43; H11 0.21 -2.31 4.48; C12 1.24 -0.34 4.33; H13 2.29 -0.62 4.27; C14 0.74 0.99 4.33; H15 1.33 1.90 4.26; C16 -0.69 0.92 4.38; H17 -1.37 1.77 4.39; C18 -1.06 -0.45 4.45; H19 -2.07 -0.84 4.54; C20 -0.92 1.60 1.49; O21 -1.64 2.74 1.72; C22 1.81 -0.35 1.45; O23 3.16 -0.42 1.75; H24 -3.96 -3.24 1.11; Mo(s) -1.47 -1.87 0.26; Mo(s) -2.26 0.65 0.06; Mo(s) 1.24 -1.84 0.07; Mo(s) 0.55 0.89 -0.02; Mo(s) -3.23 -4.51 -0.02; Mo(s) -0.49 -4.46 0.03; Mo(s) -4.18 -1.77 0.06; Mo(s) -0.41 3.38 0.03; Mo(s) -3.15 3.35 0.13; Mo(s) 3.18 0.83 0.04; Mo(s) 4.07 -1.76 0.14"}}, "notes": ["Whatever has over nine atoms other than H is in a wider cell than the rest. Each energy is taken against its own cell's clean slab."], "run_times": ["a search for a fragment's poses with the learned potential PET-MAD (123 atoms): 1,533 s on 16 vCPUs (AMD EPYC).", "a search for a step's saddles with the learned potential PET-MAD (124 atoms): 5,335 s on 16 vCPUs (AMD EPYC).", "rev-vdW-DF2 search for a saddle and its ends in our DFT code, with the learned potential PET-MAD choosing the steps (124 atoms): 6,125 s on 16 vCPUs (AMD EPYC).", "rev-vdW-DF2 relaxation of a slab in our DFT code (100 atoms): 112 s on 16 vCPUs (AMD EPYC).", "rev-vdW-DF2 single point on a slab in our DFT code, with a search for lower electronic states, 3 runs (100 to 124 atoms): 64 to 872 s each on 16 vCPUs (AMD EPYC).", "r²SCAN+rVV10 single point on a slab in our DFT code, with a search for lower electronic states, 2 runs (100 to 124 atoms): 253 to 455 s each on 16 vCPUs (AMD EPYC).", "optB88-vdW single point on a slab in our DFT code, with a search for lower electronic states, 2 runs (100 to 124 atoms): 78 to 135 s each on 16 vCPUs (AMD EPYC).", "RPBE single point on a slab in our DFT code, with a search for lower electronic states, 2 runs (100 to 124 atoms): 63 to 159 s each on 16 vCPUs (AMD EPYC).", "searches for saddles and their ends with a learned potential, and not DFT (124 atoms): 30 s on one shared H100.", "rev-vdW-DF2 relaxation of a held top in our DFT code, with the learned potential PET-MAD choosing the steps (124 atoms): 252 s on 16 vCPUs (AMD EPYC).", "rev-vdW-DF2 force constants of an adsorbate by finite differences in our DFT code, 4 runs (124 atoms): 1,916 to 2,299 s each on 16 vCPUs (AMD EPYC)."]}